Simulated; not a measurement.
{"formula": "MoPt6Zn", "space_group": "P4/mmm", "property": "plasma frequency and Fermi velocity", "method": {"name": "r²SCAN", "program": "The DFT code and BoltzTraP2 26.3.1", "known_error": "In our tests on 28 metals, its plasma frequencies missed the measured ones by 13% in the median and were mostly too high, most of all in the magnets Fe and FeSn, at 1.7 and 2.6 times the measured."}, "notes": ["BoltzTraP2 interpolated the bands from 1467 irreducible k-points. The sums over the Fermi surface are at 300 K, without spin–orbit coupling. The plasma frequency is Drude's, unscreened. All electrons are taken to have one mean free path λ, which isn't calculated. Correlations that make electrons heavier are left out.", "These are the figures of the magnetic order that is given, and can change much with that order.", "The remaining notes are on the crystal's structure and ground state.", "r²SCAN can give a metal moments that are too large, or that the real one lacks, and can choose the wrong order."], "values": {"plasma_frequency_eV": 3.39, "rms_fermi_velocity_1e5_m_per_s": 3.58, "resistivity_times_mean_free_path_1e-16_ohm_m2": 17.3, "lowest_plasma_frequency_eV": 2.29, "highest_plasma_frequency_eV": 3.82, "resistivity_times_mean_free_path_along_best_axis_1e-16_ohm_m2": 13.7, "resistivity_times_mean_free_path_along_worst_axis_1e-16_ohm_m2": 36.2}, "structure": {"cell": {"a": 3.925, "c": 7.797}, "sites": [["Mo", "1a", 0, 0, 0], ["Pt", "1c", 0.5, 0.5, 0], ["Pt", "1d", 0.5, 0.5, 0.5], ["Pt", "4i", 0, 0.5, 0.2463], ["Zn", "1b", 0, 0, 0.5]], "relaxed_in": "r²SCAN", "starting_structure": "a calculated one, made by putting other elements into a structure from the Materials Project or the Crystallography Open Database and relaxing it with the learned potential PET-OMat"}, "ground_state": {"method": "r²SCAN", "program": "dft", "energy_above_hull_meV_per_atom": 0, "magnetic_order": "antiferromagnetic"}, "notes_on_the_results": {"notes": ["The plasma frequency is 3.82 eV in the ab plane and 2.29 along c, with a root mean square of 3.39. On their own k-mesh, these sums have 0.52 states per eV and atom at the Fermi level.", "The resistivity times λ is 13.7 × 10⁻¹⁶ Ω m² in the ab plane and 36.2 along c, with a harmonic mean of 17.3."]}, "run_times": {"this_property": ["r²SCAN single point with band energies, 14 runs (16 atoms, 392 k-points, spin-polarised): from 23 s (bands at 44 k-points) to 1.9 min (bands at 320 k-points) on 16 vCPUs (AMD EPYC), summing to 15 min.", "BoltzTraP2, band interpolation and Boltzmann transport, 5 runs (16 atoms, 26 bands): from 4 s (44 irreducible k-points) to 27 s (1,467 irreducible k-points) on 4 vCPUs (AMD EPYC), summing to 53 s.", "Together these used 4.2 vCPU-hours."]}}